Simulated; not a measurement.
{"formula": "Ba2MgIrO6", "space_group": "Fm-3m", "property": "relaxed structure and formation energy", "method": {"name": "r²SCAN", "program": "dft", "known_error": "On oxides and halides in our tests, it missed measured formation enthalpies by 0.07 eV per atom and volumes by 1% on average. Its competing phases and elements may have used any of our builds. Put on one zero, their energies agreed within 0.13 meV per atom in nine of ten, but about one magnetic run in fifty ended in another state."}, "notes": ["A learned potential took the relaxation's first steps, and DFT finished it. No distortion of lower symmetry was looked for, except any that an order of spins or orbitals brings, so the crystal may be unstable against one.", "The values with spin–orbit coupling rest on a further run, with no atom moved and the spins started along c. All the others leave it out.", "The hull is built from a list of measured and predicted phases of these elements, in the same method. Most of those were relaxed by a learned potential and then loosely by DFT, which in a few left the potential's cell as it was.", "In our tests the cohesive energies of 22 transition metals missed by 0.4 eV per atom on average, and a compound carries its elements' errors in proportion.", "The formation energy is relative to bcc Ba, hcp Mg, fcc Ir and O₂ molecules.", "Our list of phases has no other structure of this formula, so none was compared.", "Its gap is called direct or indirect in the zone of the magnetic cell, which is twice as large as the crystal's primitive cell and folds its bands.", "The magnetic orders were compared without spin–orbit coupling, which is strong on Ir, and can change which is lowest.", "r²SCAN can choose the wrong magnetic order, or give one to a crystal that really has none."], "caution": "Some of these results are doubtful; see the notes after them.", "values": {"formation_energy_eV_per_atom": -2.313, "energy_above_hull_meV_per_atom": 0, "cohesive_energy_eV_per_atom": 5.31, "band_gap_eV": 0.48, "gap_is_direct": false, "least_direct_gap_eV": 0.62, "density_g_per_cm3": 7.39, "volume_Å3_per_atom": 13.19, "magnetic_order": "antiferromagnetic", "kind_of_order_is_decided_in_this_method": true, "net_moment_μB_per_formula_unit": 0.0, "formation_energy_with_spin_orbit_eV_per_atom": -2.321, "band_gap_with_spin_orbit_eV": 0.53, "dimensions_of_bonding": 3, "is_polar": false, "nearest_neighbours_Å": {"Ir–O": 1.94, "Mg–O": 2.1, "Ba–O": 2.86}, "neighbours": {"Ba": "12 O at 2.86 Å [BaO₁₂ cuboctahedron]", "Mg": "6 O at 2.10 Å [MgO₆ octahedron]", "Ir": "6 O at 1.94 Å [IrO₆ octahedron]", "O": "1 Ir at 1.94 Å, 1 Mg at 2.10 Å and 4 Ba at 2.86 Å"}, "shortest_distances_of_other_pairs_Å": {"Ba–Mg": 3.5, "Ba–Ir": 3.5}, "lowest_mixture_of_other_formulas": [{"formula": "Ba2IrO5", "space_group": "Pnma", "share_of_atoms": 0.8, "formation_energy_eV_per_atom": -2.066, "structure_is_from": "Alexandria"}, {"formula": "MgO", "space_group": "Fm-3m", "share_of_atoms": 0.2, "formation_energy_eV_per_atom": -2.973, "structure_is_from": "the Materials Project"}], "energy_above_that_mixture_meV_per_atom": -65}, "structure": {"cell": {"a": 8.08}, "sites": [["Ba", "8c", 0.25, 0.25, 0.25], ["Mg", "4a", 0, 0, 0], ["Ir", "4b", 0.5, 0.5, 0.5], ["O", "24e", 0.26, 0, 0]], "relaxed_in": "r²SCAN", "before_relaxation": {"source": "a calculated one from the Alexandria database", "space_group": "Fm-3m", "cell": {"a": 8.181}, "sites": [["Ba", "8c", 0.25, 0.25, 0.25], ["Mg", "4a", 0, 0, 0], ["Ir", "4b", 0.5, 0.5, 0.5], ["O", "24e", 0.2595, 0, 0]]}}, "notes_on_the_results": {"notes": ["Through its 12 O, Ba shares faces with 6 Ba, 4 Mg and 4 Ir, and corners with 12 Ba. Through its 6 O, Mg shares faces with 8 Ba, and corners with 6 Ir. Through its 6 O, Ir shares faces with 8 Ba, and corners with 6 Mg.", "The relaxed crystal is itself among the listed phases, one from Alexandria.", "Without a U, the gap in r²SCAN of a compound with moments on an open d shell can be several times too narrow."]}, "run_times": {"relaxation_and_ground_state": ["The learned potential PET-MAD, first guess at the structure, which DFT may not use (10 atoms): 8 s on 4 vCPUs (AMD EPYC).", "r²SCAN single point, 9 runs: from 4 s (10 atoms, 4×4×4 k-mesh, spin-polarised) to 15 s (20 atoms, 64 k-points, spin-polarised, light settings) on 4 vCPUs (AMD EPYC), summing to 88 s.", "r²SCAN single point (20 atoms, 150 k-points, spin-polarised): 8 s on 16 vCPUs (AMD EPYC).", "r²SCAN relaxation (10 atoms, 5×5×5 k-mesh, spin-polarised, 5 steps): 11 s on 4 vCPUs (AMD EPYC).", "r²SCAN relaxation (20 atoms, 150 k-points, spin-polarised, 4 steps): 13 s on 16 vCPUs (Intel Xeon).", "r²SCAN single point with band energies, 4 runs (20 atoms, spin-polarised): from 11 s (150 k-points, bands at 19 k-points) to 17 s (150 k-points, bands at 80 k-points) on 16 vCPUs (AMD EPYC), summing to 50 s.", "r²SCAN+SOC single point with band energies (20 atoms, 75 k-points, bands at 12 k-points): 63 s on 16 vCPUs (AMD EPYC).", "Together these used 43 vCPU-minutes."]}}